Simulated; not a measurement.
{"formula": "CaLa5N6", "space_group": "C2/m", "property": "magnetic moments under pressure", "method": {"name": "r²SCAN, from cells of slightly less and more volume with the shape and atoms relaxed, at 0 K", "program": "dft", "known_error": "In our tests of r²SCAN on three strongly magnetic metals, the net moment's fall with pressure was within 12% of the measured one in two of them, but three times too small in YFe₂, and in 29 crystals whose d ln m/d ln V was 1 or more, another meta-GGA found no magnetic order in half, and typically differed by a factor of two in the rest."}, "caution": "Some of these results are doubtful; see the notes after them.", "values": {"log_moment_slope_with_log_volume": null, "hydrostatic_bulk_modulus_GPa": 116}, "structure": {"cell": {"a": 6.343, "b": 11.305, "c": 6.341, "beta": 107.19}, "sites": [["Ca", "2a", 0, 0, 0], ["La", "2d", 0, 0.5, 0.5], ["La", "4g", 0, 0.3352, 0], ["La", "4h", 0, 0.1632, 0.5], ["N", "4i", 0.2549, 0, 0.7466], ["N", "8j", 0.2451, 0.3295, 0.7468]], "relaxed_in": "r²SCAN", "starting_structure": "a calculated one from the Alexandria database"}, "ground_state": {"method": "r²SCAN", "program": "dft", "energy_above_hull_meV_per_atom": 49, "magnetic_order": "antiferromagnetic", "kind_of_order_is_decided_in_this_method": false}, "notes_on_the_results": {"notes": ["With 2% less and more volume (steps of 0.02 in ln V), and the shape and atoms relaxed, in the same magnetic order, the pressure changes by +2.40 and −2.26 GPa, which is a bulk modulus of 116 GPa. Each 1% of volume changes a by 0.28%, b by 0.39% and c by 0.28%, and the angles too.", "The integral of the spin density's size, which is 0.09 μB per atom, changes by −6.34% when squeezed and by +2.87% when stretched. Those make no single slope, as where the spin state changes. The squeezed side alone gives a d ln m/d ln V of 3.17 and the stretched side 1.44, and neither counts as a result.", "The remaining notes are on the crystal's structure and ground state.", "The magnetic order is undecided, since the lowest states are too close to rank with confidence. DFT often gives a metal weak moments that the real one lacks, so this one's may not be real.", "The ground state's Fermi level lies about 0.4 eV below a gap of about 0.4 eV, with 1 hole between them for every 12 atoms."]}, "run_times": {"this_property": ["r²SCAN relaxation in a fixed cell, 9 runs (12 atoms, 432 k-points, spin-polarised): from 62 s (3 steps) to 3.3 min (4 steps) on 16 vCPUs, summing to 19 min."]}}